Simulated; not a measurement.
{"formula": "Mn2Pd8Bi", "space_group": "C2/m", "property": "altermagnetism and spin splitting", "method": {"name": "r²SCAN", "program": "dft", "known_error": "Its classing of a given order agreed with a second analysis for all 137 antiferromagnets in our tests, so it is as sure as the calculated order and structure."}, "notes": ["In the calculated order, spins are opposed in all of the Mn–Mn pairs at 2.96 Å and in none at 4.05 Å. The real crystal's pattern can be another.", "The values leave out spin–orbit coupling.", "The remaining notes are on the crystal's structure and ground state.", "r²SCAN can give a metal moments that are too large, or that the real one lacks, and can choose the wrong order."], "structure": {"cell": {"a": 14.213, "b": 4.046, "c": 6.234, "beta": 104.96}, "sites": [["Mn", "4i", 0.2764, 0, 0.3526], ["Pd", "4i", 0.098, 0, 0.4662], ["Pd", "4i", 0.1825, 0, 0.9175], ["Pd", "4i", 0.3503, 0, 0.7912], ["Pd", "4i", 0.4549, 0, 0.2755], ["Bi", "2a", 0, 0, 0]], "relaxed_in": "r²SCAN", "starting_structure": "a calculated one from the Alexandria database"}, "values": {"is_altermagnet": false, "largest_spin_moment_within_a_sphere_μB": 4.15}, "ground_state": {"method": "r²SCAN", "program": "dft", "energy_above_hull_meV_per_atom": 17, "magnetic_order": "antiferromagnetic"}, "notes_on_the_results": {"notes": ["It isn't an altermagnet, since a translation takes one spin's atoms to the other's, which makes the two spins' bands the same at every k-point. None of the orders that were searched is one."]}}